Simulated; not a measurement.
{"formula": "Ag2MnAlSe4", "space_group": "I-4", "property": "magnetic moments under pressure", "method": {"name": "r²SCAN+rVV10, from cells of slightly less and more volume with the shape and atoms relaxed, at 0 K", "program": "dft", "known_error": "In our tests of r²SCAN on three strongly magnetic metals, the net moment's fall with pressure was within 12% of the measured one in two of them, but three times too small in YFe₂, and in 29 crystals whose d ln m/d ln V was 1 or more, another meta-GGA found no magnetic order in half, and typically differed by a factor of two in the rest."}, "notes": ["The remaining notes are on the crystal's structure and ground state.", "Without a U, r²SCAN+rVV10 can turn an insulating sulfide or selenide with moments into a metal, as r²SCAN did GaV₄S₈ in our tests, though most such metals had no gap in HSE06 either.", "r²SCAN+rVV10 can give a metal moments that are too large, or that the real one lacks, and can choose the wrong order."], "caution": "The crystal's structure or ground state is in some doubt; see the notes after the results.", "structure": {"cell": {"a": 5.897, "c": 11.292}, "sites": [["Ag", "2a", 0, 0, 0], ["Ag", "2c", 0, 0.5, 0.25], ["Mn", "2b", 0, 0, 0.5], ["Al", "2d", 0, 0.5, 0.75], ["Se", "8g", 0.2229, 0.2562, 0.6278]], "relaxed_in": "r²SCAN+rVV10", "starting_structure": "a calculated one from the Alexandria database"}, "values": {"log_moment_slope_with_log_volume": 0.51, "hydrostatic_bulk_modulus_GPa": 58.9}, "ground_state": {"method": "r²SCAN+rVV10", "program": "dft", "energy_above_hull_meV_per_atom": 58, "magnetic_order": "ferromagnetic"}, "notes_on_the_results": {"notes": ["With 2% less and more volume (steps of 0.02 in ln V), and the shape and atoms relaxed, in the same magnetic order, the pressure changes by +1.23 and −1.12 GPa, which is a bulk modulus of 58.9 GPa. Each 1% of volume changes a by 0.30% and c by 0.41%.", "The integral of the spin density's size, which is 0.63 μB per atom, changes by −1.04% when squeezed and by +1.02% when stretched, so d ln m/d ln V is 0.51. The net moment doesn't change.", "The remaining notes are on the crystal's structure and ground state.", "The Mn ions lie on a symmetry axis and, by a rough count from the net moment, may have their d level partly filled. Uniform strains that split it led to no clearly lower state, but no run started from a Jahn–Teller distortion that alternates from ion to ion. So r²SCAN+rVV10 could have missed a gap that needs such a distortion, or an order of the orbitals or charges."]}, "run_times": {"this_property": ["r²SCAN+rVV10 relaxation in a fixed cell, 7 runs (8 atoms, 432 k-points, spin-polarised): from 19 s (1 step) to 44 s (3 steps) on 16 vCPUs (AMD EPYC), summing to 3.6 min."]}}